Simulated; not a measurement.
{"formula": "Sr2Pd3Ga", "space_group": "P6_3/mmc", "property": "optical response and colour of a metal", "method": {"name": "r²SCAN", "program": "our DFT code", "known_error": "In our tests on 21 metals, its reflectance near 633 nm missed the measured one by 4 percentage points in the median, but by 19 to 28 in copper, TiN and AuAl₂, and in an earlier test by 38 in VN."}, "notes": ["The spectrum is that of independent particles, without local fields or spin–orbit coupling. The free electrons' damping isn't calculated, but taken as 0.1 eV. The transitions between bands are smeared by 0.1 eV, and their lifetimes, which would smooth peaks and dips, are left out.", "A reflectance is a flat surface's at normal incidence, and the colour is that of its mirror reflection in daylight. They and ε are means over polarisations. The film is free-standing and has that mean ε, and the sunlight is AM1.5G. The sphere is far smaller than the wavelength, and a value for a range is a mean over photon energy. The dip is the lowest clear local minimum from 390 to 750 nm, and its place is only rough.", "The lowest plasmon is taken as the first energy at which ε₁ rises through zero with an ε₂ under 2, or under 5 if that zero is sharp. The strongest peak of energy loss can lie far higher. Over 8 eV ε₁ often grazes zero, so the plasmon can be many eV wide, and another zero could have counted. Its energy hasn't been tested against measurement."], "values": {"unscreened_plasma_energy_of_free_electrons_eV": 3.97, "least_unscreened_plasma_energy_over_polarisations_eV": 3.39, "polarisation_of_plasmon_and_onset": "along c", "lowest_plasmon_eV": 8.7, "interband_onset_eV": null, "reflectance_percent": {"450 nm": 50, "550 nm": 47, "633 nm": 56, "650 nm": 58}, "permittivity_at_633_nm": {"ε1": -4.4, "ε2": 14}, "dip_in_reflectance": {"wavelength_nm": 510, "reflectance_percent": 45}, "interband_ε2": {"0.5 eV": 53, "0.75 eV": 43, "1 eV": 26, "1.25 eV": 18, "1.5 eV": 18, "2 eV": 13, "3 eV": 12, "5 eV": 4.8}, "plasmonic_quality_−ε1/ε2_at_633_nm": 0.31, "colour_CIELAB": {"L*": 75, "a*": 7, "b*": -1, "C*": 7}, "sunlight_absorbed_by_an_opaque_piece_percent": 41, "daylight_through_a_10_nm_film_percent": 35, "width_of_hyperbolic_range_eV": 0.0, "absorption_of_a_small_sphere_in_water_um2_per_um3": {"400 to 700 nm": 21, "700 to 1350 nm": 6.2}, "mean_interband_ε2_from_800_to_2500_nm": 30}, "structure": {"cell": {"a": 5.755, "c": 8.583}, "sites": [["Sr", "4f", "1/3", "2/3", 0.0626], ["Pd", "6h", 0.8351, 0.6702, 0.25], ["Ga", "2a", 0, 0, 0]], "relaxed_in": "r²SCAN", "starting_structure": "a calculated one from the Alexandria database"}, "ground_state": {"method": "r²SCAN", "program": "our DFT code", "energy_above_hull_meV_per_atom": 54, "magnetic_order": "none"}, "repeats": [{"of": "a metal's optical spectrum", "report": ["Where the record gives no value, any figure that this repeat has for it isn't a value either.", "Optical spectrum by independent particles, in VASP with r²SCAN, on the structure that r²SCAN relaxed in our DFT code, without local fields or spin–orbit coupling. It takes from our DFT code what the highest bands add to ε₁. The free electrons' damping isn't calculated, but taken as 0.1 eV. VASP smears the transitions by 0.25 eV, against 0.1 in our DFT code, so more of the lowest ones' absorption can show at 0.5 eV.", "The free electrons' plasma energy is 3.91 eV (3.3 across c and 4.9 along c). The plasmon is given for light polarised along c, where the crystal conducts best. That polarisation's ε₁ first rises through zero at 2.20 eV, but with an ε₂ of 7.1 that is too damped to count as a plasmon. The lowest zero that is sharp, or has little loss, is the plasmon at 8.64 eV.", "The transitions between bands give a mean ε₂ of 62 at 0.5 eV, 29 at 1 eV, 14 at 2 eV, 11 at 3 eV and 4.8 at 5 eV. For light polarised along c, their ε₂ is already over 1 at 0.3 eV, the lowest energy that is looked at, so no onset is given. A clear window, in which it stays under 1 just above the plasmon, is looked for only where the plasmon lies under 5 eV.", "At 633 nm (1.96 eV) the mean ε is −3.6 + 15i, so that −ε₁/ε₂ is 0.25, and a flat surface reflects 56%, as a mean over polarisations.", "It reflects 50% at 450 nm, 47% at 550 nm and 57% at 650 nm, with a dip to 47% at 525 nm. In daylight that is a lightness L* of 75, with a* = 6 (red is positive and green negative) and b* = 0 (yellow is positive and blue negative), for a chroma of 6.", "An opaque piece absorbs 41% of sunlight (AM1.5G), and a free film 10 nm thick, with its ε averaged over directions, would pass 33% of daylight.", "A sphere of it in water, far smaller than the wavelength, has a cross-section for absorption, in μm² for each μm³, of 21 from 400 to 700 nm and 6.0 from 700 to 1350 nm, as means over photon energy. It has no strong, clear peak between 0.5 and 5 eV, but rises to 90 by 5 eV. The sphere's plasmon needs ε₁ near −3.5 and a small ε₂.", "From 800 to 2500 nm the transitions between bands give a mean ε₂ of 32. Within that range their ε₂ is 62 at 0.5 eV, 44 at 0.75 eV, 29 at 1 eV, 21 at 1.25 eV and 18 at 1.5 eV.", "From 5.86 eV to 8 eV, the highest that is looked at, ε₁ is negative for one polarisation and positive for another, and that is the widest of several such stretches. But to count as hyperbolic it has to be larger in size than ε₂ in both, and no such range is 0.05 eV wide. Within that stretch it comes nearest at 7.82 eV, where ε is 0.85 + 2.8i across c and −0.68 + 2.0i along c.", "These values are from the mean of the spectra on several k-meshes, whose plasma energies are 3.9, 3.9 and 3.9 eV."]}], "notes_on_the_results": {"notes": ["The free electrons' plasma energy is 3.97 eV (3.4 across c and 4.9 along c). The plasmon is given for light polarised along c, where the crystal conducts best. That polarisation's ε₁ first rises through zero at 2.21 eV, but with an ε₂ of 6.2 that is too damped to count as a plasmon. The lowest zero that is sharp, or has little loss, is the plasmon at 8.70 eV.", "For light polarised along c, the ε₂ of the transitions between bands is already over 1 at 0.3 eV, the lowest energy that is looked at, so no onset is given. A clear window, in which it stays under 1 just above the plasmon, is looked for only where the plasmon lies under 5 eV.", "Between 0.5 and 5 eV, a small sphere of it in water absorbs with its most prominent peak at 4.00 eV, where its cross-section for each volume is 81 μm² per μm³ and ε is −2.9 + 5.1i for the polarisation that absorbs most. The sphere's plasmon needs ε₁ near −3.5 and a small ε₂.", "From 6.65 eV to 8 eV, the highest that is looked at, ε₁ is negative for one polarisation and positive for another, and that is the widest of several such stretches. But to count as hyperbolic it has to be larger in size than ε₂ in both, and no such range is 0.05 eV wide. Within that stretch it comes nearest at 7.76 eV, where ε is 0.94 + 2.5i across c and −0.70 + 1.9i along c."]}, "run_times": {"this_property": ["Our DFT code, r²SCAN single point with independent-particle optics (12 atoms, 320 k-points, 209 bands, k·p interpolation between the k-points): 2.1 min on 4 vCPUs (AMD EPYC)."]}}